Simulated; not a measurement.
{"fragment": "Cu", "formula": "Cu", "covered_by": "Cu*, 8 in the cell, or 5.5 a nm²", "face": "θ-CuAl₂(001)", "about": "Part of a network of reactions for the thermal atomic layer deposition of CuAl2 on itself. The slab was cut from the crystal at rev-vdW-DF2's lattice (a = 6.044, c = 4.870 Å), and is 7.1 Å thick, with its lowest 55% of atoms held and Al outermost. In rev-vdW-DF2 it had the lowest surface energy of 29 endings of 9 low-index faces that aren't polar, each in its smallest cell, at chemical potentials midway between those of the film's equilibria with its two neighbouring solids. In rev-vdW-DF2's tests of this slab with Cl, CO and an adatom, a finer k-mesh than the energies' moved an energy of adsorption by up to 0.07 eV (5.8%), a wider cell (where the site was the same) by 0.02 eV (1.8%), and more held layers by 0.10 eV (8.0%), where the percentages are of those energies' mean size. The film is taken to be this form of the crystal, though it may grow in another, or be amorphous.", "method": "Plane-wave PAW DFT in our DFT code. rev-vdW-DF2 made the structures and vibrations, from starts that learned potentials proposed, and r²SCAN+rVV10, optB88-vdW and RPBE are single points on those structures. optB88-vdW is close kin to rev-vdW-DF2, so their agreement shows little. RPBE has no dispersion, so it binds large fragments too weakly, to the slab and to each other. A star marks what is adsorbed. Energies are electronic, with no zero-point energy unless they say so. PET-MAD ran with D3 dispersion. The slab is Al64Cu24, with its lowest 48 atoms held, in a cell of 1.46 nm² by 22.5 Å, with a dipole correction. Its k-mesh is 3×3 for structures and 3×3 for energies, which are extrapolated from a Gaussian smearing of 0.2 eV. Each energy had a search for lower electronic states. rev-vdW-DF2's also tested for a magnet, and the other methods have spin only where it found one. In a bond or a structure the slab's atoms are marked (s) and the layer's (l), and z is from the slab's highest atom under the layer alone. Atoms count as bonded within 1.22 times the sum of their covalent radii plus 0.1 Å, and hollows of different stacking aren't told apart. Wavenumbers are with the slab held still, so by the reduced mass the stretch of a bond to one of its atoms is too low, by up to about half where that atom is much the lighter. The layer is held still too, so the stretch of a heavy atom's bond to one of its light atoms can be several times too low. The layer serves as the surface. Its atoms stay near their places in the lowest arrangement found in which all touch the slab, and none of the slab's moves by over about 1.8 Å. Each energy is taken against that layer alone. Whatever the equation names is added to the whole layer. Whether such a layer would form, or last at a process's temperature, isn't tested here.", "the_layer_alone_in_rev-vdW-DF2": {"copies_by_their_bonds": {"Cu to 4 Al and 1 Cu": 3, "Cu to 5 Al and 2 Cu": 2, "Cu to 4 Al": 1, "Cu to 4 Al and 2 Cu": 1, "Cu to 6 Al and 2 Cu": 1}, "contacts_of_bonding_length_between_copies": {"Cu–Cu": 6}, "it_rebuilds_the_face": "It moves atoms of the slab by up to about 1.2 Å."}, "known_errors": ["Against 9 binding energies of H, O and small molecules on Ru, Rh and Ir, derived from measurements, the mean absolute error was 0.33 eV (29% of the mean size) in rev-vdW-DF2, 0.49 (43%) in r²SCAN+rVV10, 0.33 (29%) in optB88-vdW and 0.29 (25%) in RPBE. In rev-vdW-DF2, all of them were too strong. RPBE's error is mostly that of NH₃ and two alkanes, which it binds too weakly or not at all. In rev-vdW-DF2, 7 differences between them of over 0.2 eV (0.61 on average) were 25% off, and 100% had the right sign. So rev-vdW-DF2 missed our pass mark (0.2 eV and 25%, with differences under 50% off and 85% right in sign). Trends between faces are barely tested. No measured case had a halogen, a precursor or a large ligand, or was on Mo or a compound.", "That check is of clean faces. Among spectators only two values were checked, water's binding among O on Ru and CO's barrier to burning among O on Rh (with 0.44 of a layer, against the measured 0.5), and the mean absolute error was 0.18 eV (20% of the mean size) in rev-vdW-DF2, 0.33 (37%) in r²SCAN+rVV10, 0.18 (21%) in optB88-vdW and 0.27 (30%) in RPBE. These are too few for a pass.", "A lower arrangement may exist. A fragment that is no step's reactant has seldom had such a start.", "Of 161 random states and tops on covered faces, a search twice as long from another seed found one lower by over 0.1 eV for 29 (18%), by 1.12 eV at most, and only a higher one for 25. It found one for 1 of the 2 that had none.", "In 14 random cases with no spin in the narrower cells, VASP's r²SCAN+rVV10 gave the saddles' heights over their two ends within 0.008 eV of this program's on average (1.0% of their mean size), and 0.04 eV at worst."], "search": "The learned potential PET-MAD relaxed 32 starts. Another learned potential relaxed the lowest again, with more starts. DFT relaxed 5 of the proposed structures.", "reaction": "Cu(solid) → Cu*", "its_energy_eV": {"covered": {"rev-vdW-DF2": -0.28, "r²SCAN+rVV10": -0.03, "optB88-vdW": -0.43, "RPBE": -0.29, "range": "0.40 eV, 155% of their mean size (0.40 eV without RPBE)", "signs": "too near zero to tell"}, "clean": {"rev-vdW-DF2": 0.4, "r²SCAN+rVV10": 0.4, "optB88-vdW": 0.36, "RPBE": 0.32}}, "rise_from_the_clean_face_eV": {"rev-vdW-DF2": -0.67, "r²SCAN+rVV10": -0.42, "optB88-vdW": -0.79, "RPBE": -0.62, "range": "0.37 eV, 59% of their mean size (0.37 eV without RPBE)", "signs": "agree"}, "in_rev-vdW-DF2": {"bonded": "Cu to 4 Al and 1 Cu", "bonded_on_the_clean_face": "Cu to 4 Al and 2 Cu", "bonds_to_the_slab_Å": {"Cu1–Al(s)": [2.42, 2.46, 2.48, 2.49], "Cu1–Cu(l)": [2.44]}, "bader_charge_e": -1.13, "work_function_eV": {"the_layer_alone": 4.52, "with_it": 4.49}, "wavenumbers_cm-1": "120 150 182", "structure_Å": "Cu1 0.00 0.00 0.73; Al(s) -1.18 1.85 -0.42; Al(s) -1.33 -1.88 -0.21; Al(s) 1.64 1.41 -0.44; Al(s) 1.67 -1.37 -0.36; Cu(l) -2.44 0.13 0.73"}, "doubts": ["Some of these results are doubtful; see the notes after them."], "notes_on_the_results": {"doubts": ["Cu* moves distant atoms of the slab or the layer by up to 1.26 Å, so its energy may include a change of the face itself.", "In rev-vdW-DF2 1 of 5 starts of Cu* didn't stay as they were. The lowest of those moved an atom of the surface by 1.7 Å, 0.10 eV below the given state, which may be short-lived.", "Cu* on the clean face moves distant atoms of the slab by up to 0.63 Å, so its energy may include a change of the face itself."]}, "run_times": ["a search for a fragment's layers with the learned potential PET-MAD (123 atoms): 3,510 s on 16 vCPUs (AMD EPYC).", "anneals by molecular dynamics, and relaxations with a learned potential, and not DFT (96 atoms): 100 s on one shared H100.", "relaxations with a learned potential, and not DFT, 2 runs (96 to 97 atoms): 1 to 7 s each on one shared H100.", "rev-vdW-DF2 relaxation of a slab in our DFT code, 9 runs (96 to 97 atoms): 126 to 548 s each on 16 vCPUs (AMD EPYC, Intel Xeon).", "rev-vdW-DF2 single point on a slab in our DFT code, with a search for lower electronic states, 3 runs (96 to 97 atoms): 56 to 336 s each on 16 vCPUs (AMD EPYC, Intel Xeon).", "a search for a fragment's poses with the learned potential PET-MAD (97 atoms): 81 s on 16 vCPUs (AMD EPYC).", "r²SCAN+rVV10 single point on a slab in our DFT code, with a search for lower electronic states, 2 runs (96 to 97 atoms): 141 to 164 s each on 16 vCPUs (AMD EPYC).", "optB88-vdW single point on a slab in our DFT code, with a search for lower electronic states, 2 runs (96 to 97 atoms): 45 to 88 s each on 16 vCPUs (AMD EPYC, Intel Xeon).", "RPBE single point on a slab in our DFT code, with a search for lower electronic states, 2 runs (96 to 97 atoms): 30 to 68 s each on 16 vCPUs (AMD EPYC, Intel Xeon).", "rev-vdW-DF2 force constants of an adsorbate by finite differences in our DFT code (97 atoms): 270 s on 16 vCPUs (Intel Xeon)."]}